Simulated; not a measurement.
{"step": "EtCpH* → (EtCp)* + H*", "abbreviations": {"EtCpH": "1-ethylcyclopentadiene, C7H10", "EtCp": "ethylcyclopentadienyl, C7H9"}, "face": "CoAl(110)", "about": "Part of a network of reactions for the thermal atomic layer deposition of CoAl on itself. The slab was cut from the crystal at rev-vdW-DF2's lattice (a = 2.839 Å), and is 6.2 Å thick, with its lowest 50% of atoms held and Al and Co outermost. It's the face that NiAl and RhAl have lowest in rev-vdW-DF2, and its surface energy is 5% above that of CoAl's own lowest, (210), at the middle of the film's range of chemical potentials. In rev-vdW-DF2's tests of this slab with Cl, CO and an adatom, a finer k-mesh than the energies' moved an energy of adsorption by up to 0.02 eV (0.8%), a wider cell (where the site was the same) by 0.006 eV (0.3%), and more held layers by 0.04 eV (1.9%), where the percentages are of those energies' mean size. The clean slab has no moment in rev-vdW-DF2, but r²SCAN+rVV10 has a magnetic state that is 41 meV an atom lower, which isn't used.", "method": "Plane-wave PAW DFT in our DFT code. rev-vdW-DF2 made the structures and vibrations, from starts that learned potentials proposed, and r²SCAN+rVV10, optB88-vdW and RPBE are single points on those structures. optB88-vdW is close kin to rev-vdW-DF2, so their agreement shows little, and RPBE has no dispersion, so it binds large fragments too weakly. A star marks what is adsorbed. Each fragment is alone in its cell on a clean face, where a film that grows is crowded and rough. Energies are electronic, with no zero-point energy unless they say so. The slab is Al32Co32, with its lowest 32 atoms held, in a cell of 0.91 nm² by 25 Å, with a dipole correction. Its k-mesh is 2×2 shifted for structures and 3×3 shifted for energies, which are extrapolated from a Gaussian smearing of 0.2 eV. Each energy had a search for lower electronic states. rev-vdW-DF2's also tested for a magnet, and the other methods have spin only where it found one. Wavenumbers are with the slab held still, so by the reduced mass the stretch of a bond to one of its atoms is too low, by up to about half where that atom is much the lighter. Reactants and products are each at their lowest found, and apart, from runs that aren't among those timed here. Free molecules and solids were relaxed in rev-vdW-DF2 too, in cells and meshes of their own, and each method has one cutoff for them and the slab. Atoms count as bonded within 1.22 times the sum of their covalent radii plus 0.1 Å, and hollows of different stacking aren't told apart.", "search": "The learned potential PET-MAD began 18 scans and 40 guesses with the bonds half made, and refined the lowest, which it also tried at 24 other places. Another learned potential climbed from 32 copies of the lowest tops. DFT tried 4 of the lowest paths, and a lower one may exist. Moves between sites and conformers are taken to be faster than the step. One calculator jumped between all these structures, which is the likely cause of any warning on its trajectory's energy.", "known_errors": ["Against 15 barriers of small molecules on Ru, Rh, Ir and NiAl, derived from measurements (three are those of functionals that match molecular beams, one of them RPBE), the mean absolute error was 0.41 eV (46% of the mean size) in rev-vdW-DF2, 0.50 (55%) in r²SCAN+rVV10, 0.35 (39%) in optB88-vdW and 0.16 (18%) in RPBE. On average rev-vdW-DF2 put the 7 from the gas 0.56 eV (77%) too low, the 5 splittings on the surface 0.29 eV (31%) too low and the 3 recombinations 0.28 eV (22%) too high. In rev-vdW-DF2, 29 differences between them of over 0.2 eV (0.87 on average) were 58% off, and 86% had the right sign. So rev-vdW-DF2 missed our pass mark (0.2 eV and 25%, with differences under 50% off and 85% right in sign). RPBE met it. Trends between faces are barely tested. No measured case had a halogen, a precursor or a large ligand, or was on Mo or a silicide.", "A random 162 steps were searched again on PET-MAD alone, about three times as hard and from another seed. In rev-vdW-DF2 its top was over 0.1 eV lower (about 14% of a typical barrier) in 24, and that much higher in 11. Only 10 of the lower ones were converged saddles that lead to the products, and those were at most 0.5 eV lower.", "As a test of the program alone, VASP made r²SCAN+rVV10 single points on the same structures for 1099 steps of smaller fragments without spin. Its barriers differed from our DFT code's by a mean 0.004 eV (0.6% of their mean size), and by at most 0.03."], "outcome": "The top is a saddle that was converged on DFT's forces, with a negative curvature along its mode. DFT relaxations from its two sides gave the structures before and after it. Those could stop at 0.05 eV/Å, so either may be a shelf and no true minimum.", "top_above_the_reactants_eV": {"rev-vdW-DF2": 0.6, "r²SCAN+rVV10": 0.73, "optB88-vdW": 0.59, "RPBE": 0.44, "range": "0.29 eV, 49% of their mean size (0.14 eV without RPBE)"}, "top_above_the_free_molecule_eV": {"rev-vdW-DF2": -1.4, "r²SCAN+rVV10": -1.66, "optB88-vdW": -1.24, "RPBE": 0.14, "range": "1.80 eV, 162% of their mean size (0.42 eV without RPBE)", "signs": "differ, but only by RPBE's"}, "reaction_energy_eV": {"rev-vdW-DF2": -0.24, "r²SCAN+rVV10": -0.15, "optB88-vdW": -0.26, "RPBE": -0.37, "range": "0.22 eV, 86% of their mean size (0.11 eV without RPBE)", "signs": "agree"}, "rates": {"about": "By transition-state theory, at kT/h over the highest in free energy of the top and the two sides, with no tunnelling, diffusion or count of equivalent paths. Where two fragments meet, a constant is per site, and is to be multiplied by both coverages. The adsorbate's atoms vibrate harmonically on a rigid slab, with imaginary modes and those under 50 cm⁻¹ raised to that, which understates the entropy of what is loosely bound.", "°C": [200, 300, 400], "forward": {"rev-vdW-DF2_zero_point_change_to_the_top_eV": -0.13, "rev-vdW-DF2_prefactor_over_the_top_at_300_°C_per_s": "6.8e+13", "log10_rate_constant_per_s": {"rev-vdW-DF2": [8.7, 9.7, 10.4], "r²SCAN+rVV10": [7.3, 8.5, 9.4], "optB88-vdW": [8.8, 9.8, 10.5], "RPBE": [10.4, 11.1, 11.6], "range": [3.1, 2.6, 2.2], "range_without_RPBE": [1.5, 1.3, 1.1]}}, "backward": {"rev-vdW-DF2_zero_point_change_to_the_top_eV": 0.01, "rev-vdW-DF2_prefactor_over_the_top_at_300_°C_per_s": "4.1e+12", "log10_rate_constant_per_s": {"rev-vdW-DF2": [3.5, 5.1, 6.2], "r²SCAN+rVV10": [3.1, 4.7, 5.9], "optB88-vdW": [3.4, 5.0, 6.2], "RPBE": [3.9, 5.4, 6.5], "range": [0.8, 0.7, 0.6], "range_without_RPBE": [0.4, 0.4, 0.3]}}, "from_the_gas": {"about": "Of an ideal gas that is trapped at every collision, and then either leaves or takes this step, on 15 sites a nm².", "collisions_per_site_and_s_at_10_Pa": [8300.0, 7600.0, 7000.0], "log10_chance_per_collision": {"rev-vdW-DF2": [0.0, 0.0, 0.0], "r²SCAN+rVV10": [0.0, 0.0, 0.0], "optB88-vdW": [0.0, 0.0, 0.0], "RPBE": [-5.8, -5.7, -5.5], "range": [5.8, 5.7, 5.5], "range_without_RPBE": [0.0, 0.0, 0.0]}}}, "in_rev-vdW-DF2": {"apart": {"EtCpH*": "C to 1 Co (×2); C to 1 Al and 1 Co (×2)", "(EtCp)*": "C to 1 Co (×2); C to 1 Al and 1 Co", "H*": "H to 2 Co"}, "along_the_path": {"before": {"eV_against_the_top_on_the_structures_mesh": -0.14, "parting_C15–H17_Å": 1.18, "bonded": "C to 1 Co; C to 1 Al and 1 Co; H to 1 Co"}, "top": {"eV_against_the_top_on_the_structures_mesh": 0.0, "parting_C15–H17_Å": 1.48, "bonded": "C to 1 Co (×2); C to 1 Al and 1 Co; H to 1 Co"}, "after": {"eV_against_the_top_on_the_structures_mesh": -0.64, "parting_C15–H17_Å": 2.46, "bonded": "C to 1 Co (×2); C to 1 Al and 1 Co; H to 1 Al and 2 Co"}}, "at_the_top": {"bonds_to_the_slab_Å": {"C11–Co(s)": [2.05], "C13–Co(s)": [2.2], "C13–Al(s)": [2.34], "C15–Co(s)": [2.15], "H17–Co(s)": [1.55]}, "own_bonds_Å": {"C1–C5": 1.52, "C5–C8": 1.49, "C8–C9": 1.37, "C9–C11": 1.47, "C11–C13": 1.47, "C8–C15": 1.49, "C13–C15": 1.5}, "bader_charge_e": -0.72, "bader_charges_e": {"C1": 0.03, "C5": 0.05, "C8": -0.06, "C9": -0.11, "C11": -0.15, "C13": -0.37, "C15": -0.12}, "work_function_eV": {"clean": 5.0, "with_it": 4.04}, "d_band_centre_of_the_bonded_atoms_when_clean_eV": -0.72, "largest_move_of_a_slab_atom_Å": 0.19, "wavenumbers_cm-1": "843i 55 68 92 102 144 199 222 268 310 355 407 492 567 609 642 736 753 787 837 874 915 965 973 1001 1036 1052 1053 1089 1130 1199 1228 1243 1271 1279 1345 1361 1393 1443 1449 1531 1784 2824 2901 2902 2934 2979 2995 3014 3052 3102", "structure_Å": "C1 0.00 0.00 3.73; H2 0.71 0.09 2.89; H3 0.30 0.71 4.52; H4 0.09 -1.02 4.14; C5 -1.42 0.26 3.25; H6 -2.15 0.11 4.08; H7 -1.70 -0.51 2.50; C8 -1.66 1.61 2.67; C9 -0.78 2.66 2.57; H10 0.26 2.63 2.89; C11 -1.42 3.84 1.99; H12 -1.19 4.83 2.40; C13 -2.81 3.46 1.71; H14 -3.61 4.13 2.07; C15 -2.98 2.02 2.12; H16 -3.85 1.82 2.75; H17 -3.41 0.91 1.23; Co(s) -1.63 4.08 -0.04; Al(s) -4.12 4.19 -0.09; Co(s) -3.24 1.81 -0.01"}}, "notes": ["No barrier was sought between the gas and its adsorbed state."], "run_times": ["a search for a fragment's poses with the learned potential PET-MAD (81 atoms): 723 s on 16 vCPUs (AMD EPYC).", "a search for a step's saddles with the learned potential PET-MAD (81 atoms): 592 s on 16 vCPUs (AMD EPYC).", "rev-vdW-DF2 search for a saddle and its ends in our DFT code, with the learned potential PET-MAD choosing the steps, 2 runs (81 atoms): 455 to 646 s each on 16 vCPUs (AMD EPYC, Intel Xeon).", "rev-vdW-DF2 relaxation of a slab in our DFT code (64 atoms): 17 s on 16 vCPUs (AMD EPYC).", "rev-vdW-DF2 single point on a slab in our DFT code, with a search for lower electronic states, 3 runs (64 to 81 atoms): 11 to 441 s each on 16 vCPUs (AMD EPYC).", "r²SCAN+rVV10 single point on a slab in our DFT code, with a search for lower electronic states, 2 runs (64 to 81 atoms): 66 to 77 s each on 16 vCPUs (AMD EPYC).", "optB88-vdW single point on a slab in our DFT code, with a search for lower electronic states, 2 runs (64 to 81 atoms): 23 to 31 s each on 16 vCPUs (AMD EPYC).", "RPBE single point on a slab in our DFT code, with a search for lower electronic states, 2 runs (64 to 81 atoms): 18 to 39 s each on 16 vCPUs (AMD EPYC, Intel Xeon).", "searches for saddles and their ends with a learned potential, and not DFT (81 atoms): 17 s on one shared H100.", "rev-vdW-DF2 force constants of an adsorbate by finite differences in our DFT code, 3 runs (81 atoms): 459 to 839 s each on 16 vCPUs (Intel Xeon)."]}